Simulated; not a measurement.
{"material": "amorphous Al₄₄Hf₂₈La₂₂Zr₆ oxynitride with 43% N", "family": "amorphous high-κ oxides", "design": {"base": "Al", "second": "La", "second_percent": 22, "third": "Zr", "third_percent": 6, "fourth": "Hf", "fourth_percent": 28, "nitrogen": 43}, "nominal_atomic_percent": {"Al": 18.53, "Hf": 11.79, "La": 9.27, "N": 24.89, "O": 32.99, "Zr": 2.53}, "method": "One cell of this glass, which learned potentials quenched from the melt and DFT then relaxed. One cell's values scatter about the glass's. Springs kept the hot anions from pairing. So fast a quench leaves more disorder than a real glass has, and the composition may really crystallise or unmix. VASP then calculated the cells in r²SCAN+rVV10 at one k-point, without spin. A cell counts as relaxed if no force is over 0.15 eV/Å. A learned potential proposes how the ions follow a strain or a field, and directions in which it slides are pinned. That can leave one cell's modulus a fifth too high. The moduli are Voigt's averages, an upper bound. Neighbours are counted within 1.32 times the cation's usual distance to its three nearest anions, and their means are over the cations. The mean bond length averages each kind of bond's median. The formation energy is from the elements' crystals and molecules, whose runs had their own cutoff and k-meshes, with no correction. The electrons' responses are plain r²SCAN's. The spectrum is of independent electrons on a finer mesh, with the empty bands raised by HSE06's shift. Tauc's line is fitted where α is 30,000 to 200,000 per cm, and no gap is given where it ends well below the cells' lowest transitions. The index is at 633 nm, from ε∞ in a finite field, with that spectrum's dispersion.", "check_against_measurements": {"summary": "Against measurements on dense films and bulk glasses of oxides and oxynitrides, this method's mean error, and its root-mean-square error in a change, were: density 1% low and 5% (45 cases); Young's modulus 18% low and 21% (29 cases); index 1% high and 3% (34 cases); dielectric constant κ 3% low and 37% (76 cases); Tauc gap 13% low and 23% (31 cases, and 1 with no value). Over amorphous materials of all sorts, they were 1% high and 2% for 50 bond lengths, and 1% high and 13% for 53 coordination numbers. No formation energy or thermal conductivity was compared.", "properties": {"density": {"bar": "met", "least_change_taken_as_resolved": "12%"}, "Young's modulus": {"bar": "missed, with an error in a change of 21% (23% among films), against a bar of 11% and 64% for predicting no change", "least_change_taken_as_resolved": "26%"}, "refractive index": {"bar": "missed, with an error in a change of 4.1% among films, against a bar of 3.5% and 19% for predicting no change", "least_change_taken_as_resolved": "7%"}, "dielectric constant κ": {"bar": "missed, with an error in a change of 37% (45% among films), against a bar of 15% and 90% for predicting no change", "least_change_taken_as_resolved": "57%"}, "Tauc gap": {"bar": "missed, with an error in a change of 23%, against a bar of 9% and 39% for predicting no change", "least_change_taken_as_resolved": "26%"}, "mean bond length": {"bar": "missed, with an error in a change of 2.7% among films, against a bar of 2% and 22% for predicting no change", "least_change_taken_as_resolved": "4%"}, "mean coordination number": {"bar": "missed, with an error in a change of 13% (15% among films), against a bar of 10% and 69% for predicting no change", "least_change_taken_as_resolved": "17%"}}}, "atoms_in_the_cell": {"Al": 19, "Hf": 12, "La": 10, "N": 25, "O": 34, "Zr": 2}, "density_g_per_cm3": 6.153, "youngs_modulus_gpa": 135.773, "mean_coordination": 5.233, "mean_bond_length_angstrom": 2.144, "formation_energy_ev_per_atom": -2.631, "static_dielectric_constant": 18.045, "refractive_index": 2.182, "tauc_gap_ev": 3.695, "bulk_modulus_gpa": 120.003, "shear_modulus_gpa": 51.765, "electronic_dielectric_constant": 4.539, "hse06_gap_between_levels_at_gamma_ev": 3.323, "failures": [], "structure_from_the_learned_potential": {"cubic_cell_side_angstrom": 11.173, "positions_angstrom": {"Al": [[5.676, 7.284, 1.74], [10.197, 11.059, 4.625], [5.322, 6.592, 4.837], [5.629, 10.696, 1.297], [4.789, 4.417, 3.395], [6.285, 5.871, 7.685], [9.822, 1.769, 7.033], [2.609, 7.702, 0.329], [4.612, 8.874, 6.864], [9.702, 0.399, 2.16], [5.658, 10.34, 9.511], [1.342, 5.209, 0.194], [4.187, 10.77, 4.393], [5.545, 1.341, 10.673], [4.015, 1.988, 3.044], [10.657, 8.132, 5.453], [9.941, 2.942, 4.219], [2.545, 8.126, 4.724], [0.185, 10.64, 7.354]], "Hf": [[6.073, 4.319, 0.851], [7.05, 3.707, 5.735], [8.647, 6.168, 10.605], [8.327, 9.071, 0.358], [0.059, 7.42, 9.174], [5.441, 7.477, 9.871], [6.376, 0.557, 6.669], [6.925, 1.555, 3.096], [11.14, 4.138, 9.22], [8.418, 6.156, 3.278], [4.156, 3.996, 8.951], [10.587, 0.575, 10.273]], "La": [[1.578, 5.177, 3.466], [9.847, 5.312, 6.409], [8.757, 9.239, 7.991], [7.262, 9.232, 4.261], [2.728, 6.265, 7.246], [10.975, 7.78, 2.118], [2.095, 10.818, 2.049], [1.752, 2.238, 5.954], [7.705, 2.926, 9.296], [2.546, 10.207, 9.292]], "N": [[0.885, 7.418, 4.466], [10.655, 2.612, 10.64], [8.542, 4.202, 4.446], [10.39, 1.523, 5.326], [6.437, 1.828, 5.059], [10.599, 9.867, 5.899], [9.96, 0.405, 8.29], [10.876, 5.735, 10.712], [5.252, 0.224, 2.973], [4.692, 9.038, 8.667], [9.556, 10.696, 0.573], [9.459, 8.057, 10.027], [2.168, 4.068, 10.071], [1.36, 0.502, 10.779], [4.576, 10.939, 10.95], [8.745, 7.362, 1.433], [8.093, 4.282, 0.432], [6.417, 7.115, 3.475], [9.191, 7.514, 4.457], [9.487, 2.218, 2.504], [5.671, 3.075, 2.503], [5.115, 10.304, 5.864], [4.558, 5.959, 8.803], [6.187, 0.814, 8.839], [5.332, 3.164, 10.508]], "O": [[0.408, 9.404, 8.665], [0.648, 5.729, 8.037], [6.479, 9.141, 1.569], [1.591, 8.971, 0.911], [2.919, 8.474, 6.456], [11.101, 10.85, 3.048], [3.554, 6.622, 4.598], [7.775, 10.451, 6.323], [4.8, 5.556, 2.027], [3.085, 3.828, 7.263], [1.713, 0.342, 7.392], [0.234, 3.918, 4.768], [5.489, 4.835, 4.944], [8.219, 2.541, 7.077], [10.306, 5.403, 2.509], [5.507, 7.287, 6.478], [2.062, 7.526, 9.81], [6.463, 6.432, 0.294], [3.183, 9.436, 3.749], [6.028, 4.012, 7.813], [0.998, 3.878, 1.406], [4.351, 7.815, 0.488], [7.163, 6.701, 9.01], [9.182, 4.789, 8.921], [6.961, 9.248, 10.015], [3.313, 3.55, 3.758], [6.747, 0.918, 0.84], [7.592, 5.595, 6.548], [10.958, 3.093, 7.514], [1.978, 6.384, 1.304], [8.577, 11.033, 3.493], [3.066, 0.98, 4.266], [10.262, 7.521, 7.204], [3.029, 1.813, 1.588]], "Zr": [[1.781, 2.423, 0.142], [9.957, 3.75, 1.228]]}}, "structure_relaxed_by_dft": {"cubic_cell_side_angstrom": 11.138, "positions_angstrom": {"Al": [[5.653, 7.269, 1.74], [10.161, 11.014, 4.608], [5.298, 6.565, 4.837], [5.602, 10.667, 1.305], [4.754, 4.404, 3.37], [6.261, 5.839, 7.668], [9.759, 1.749, 6.981], [2.605, 7.659, 0.314], [4.595, 8.851, 6.846], [9.666, 0.397, 2.132], [5.633, 10.309, 9.471], [1.332, 5.176, 0.2], [4.192, 10.727, 4.398], [5.535, 1.333, 10.645], [4.037, 1.957, 3.071], [10.634, 8.118, 5.44], [9.915, 2.944, 4.188], [2.53, 8.091, 4.71], [0.208, 10.624, 7.344]], "Hf": [[6.043, 4.326, 0.838], [7.004, 3.691, 5.718], [8.606, 6.134, 10.534], [8.285, 9.047, 0.362], [0.054, 7.401, 9.142], [5.44, 7.459, 9.851], [6.412, 0.606, 6.649], [6.945, 1.591, 3.044], [11.131, 4.11, 9.18], [8.379, 6.173, 3.29], [4.167, 3.952, 8.901], [10.565, 0.557, 10.231]], "La": [[1.58, 5.173, 3.454], [9.823, 5.297, 6.386], [8.737, 9.227, 7.958], [7.179, 9.243, 4.235], [2.73, 6.257, 7.262], [10.938, 7.791, 2.106], [2.098, 10.779, 2.064], [1.762, 2.241, 5.922], [7.729, 2.879, 9.278], [2.537, 10.133, 9.322]], "N": [[0.873, 7.385, 4.441], [10.586, 2.587, 10.596], [8.515, 4.183, 4.434], [10.348, 1.521, 5.286], [6.369, 1.83, 4.99], [10.626, 9.846, 5.883], [9.93, 0.416, 8.257], [10.835, 5.702, 10.672], [5.235, 0.226, 2.972], [4.662, 9.005, 8.644], [9.514, 10.662, 0.55], [9.422, 8.038, 10.009], [2.149, 4.049, 10.025], [1.367, 0.497, 10.784], [4.566, 10.908, 10.915], [8.734, 7.365, 1.476], [8.054, 4.26, 0.402], [6.394, 7.106, 3.474], [9.148, 7.529, 4.477], [9.423, 2.208, 2.485], [5.648, 3.08, 2.468], [5.159, 10.27, 5.856], [4.559, 5.916, 8.81], [6.172, 0.813, 8.804], [5.326, 3.146, 10.478]], "O": [[0.375, 9.396, 8.666], [0.643, 5.703, 7.997], [6.442, 9.106, 1.566], [1.611, 8.968, 0.841], [2.904, 8.463, 6.426], [11.057, 10.796, 3.021], [3.531, 6.585, 4.595], [7.807, 10.46, 6.276], [4.774, 5.559, 2.019], [3.068, 3.811, 7.217], [1.721, 0.384, 7.42], [0.247, 3.913, 4.754], [5.474, 4.815, 4.908], [8.103, 2.408, 7.023], [10.257, 5.377, 2.517], [5.471, 7.243, 6.484], [2.065, 7.498, 9.753], [6.48, 6.443, 0.308], [3.215, 9.378, 3.735], [6.006, 3.981, 7.768], [0.993, 3.847, 1.41], [4.337, 7.793, 0.481], [7.148, 6.664, 8.986], [9.143, 4.779, 8.892], [6.926, 9.205, 9.969], [3.3, 3.518, 3.767], [6.734, 0.922, 0.855], [7.566, 5.562, 6.53], [10.83, 3.11, 7.47], [1.952, 6.368, 1.293], [8.545, 10.992, 3.461], [3.055, 0.954, 4.283], [10.241, 7.508, 7.191], [3.034, 1.792, 1.618]], "Zr": [[1.818, 2.409, 0.161], [9.912, 3.748, 1.217]]}}, "run_times": ["melt and quench on the learned potential PET-MAD-S 1.6 (with VASP's single points, to correct its pressure), 6 runs (97 to 102 atoms): 4,643 to 4,968 s each on 4 vCPUs (Intel Xeon).", "r²SCAN+rVV10 relaxation in VASP, 6 runs (97 to 102 atoms): 280 to 1,202 s each on 16 vCPUs (AMD EPYC, Intel Xeon).", "r²SCAN response to a field in VASP, 4 runs (100 to 102 atoms): 1,619 to 2,614 s each on 16 vCPUs (AMD EPYC, Intel Xeon).", "r²SCAN+rVV10 force constants in VASP, 4 runs (100 to 102 atoms): 665 to 1,990 s each on 16 vCPUs (AMD EPYC, Intel Xeon).", "r²SCAN+rVV10 elastic constants in VASP, 6 runs (97 to 102 atoms): 1,460 to 2,366 s each on 16 vCPUs (AMD EPYC, Intel Xeon).", "HSE06 levels in VASP, 4 runs (100 to 102 atoms): 276 to 429 s each on 16 vCPUs (AMD EPYC, Intel Xeon).", "r²SCAN optical spectrum in VASP, 4 runs (100 to 102 atoms): 751 to 1,118 s each on 16 vCPUs (AMD EPYC, Intel Xeon)."]}